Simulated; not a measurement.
{"formula": "CaPtSb", "space_group": "P-6m2", "property": "plasma frequency and Fermi velocity", "method": {"name": "r²SCAN", "program": "The DFT code and BoltzTraP2 26.3.1", "known_error": "In our tests on 28 metals, its plasma frequencies missed the measured ones by 13% in the median and were mostly too high, most of all in the magnets Fe and FeSn, at 1.7 and 2.6 times the measured."}, "notes": ["BoltzTraP2 interpolated the bands from 243 irreducible k-points. The sums over the Fermi surface are at 300 K, without spin–orbit coupling. The plasma frequency is Drude's, unscreened. All electrons are taken to have one mean free path λ, which isn't calculated. Correlations that make electrons heavier are left out."], "caution": "The crystal's structure or ground state is in some doubt; see the notes after the results.", "values": {"plasma_frequency_eV": 5.07, "rms_fermi_velocity_1e5_m_per_s": 7.81, "resistivity_times_mean_free_path_1e-16_ohm_m2": 15.6, "lowest_plasma_frequency_eV": 4.47, "highest_plasma_frequency_eV": 5.34, "resistivity_times_mean_free_path_along_best_axis_1e-16_ohm_m2": 15.2, "resistivity_times_mean_free_path_along_worst_axis_1e-16_ohm_m2": 16.5}, "structure": {"cell": {"a": 4.507, "c": 4.109}, "sites": [["Ca", "1a", 0, 0, 0], ["Pt", "1d", "1/3", "2/3", 0.5], ["Sb", "1f", "2/3", "1/3", 0.5]], "relaxed_in": "r²SCAN", "starting_structure": "a calculated one from the Alexandria database"}, "ground_state": {"method": "r²SCAN", "program": "dft", "energy_above_hull_meV_per_atom": 51, "magnetic_order": "none"}, "notes_on_the_results": {"notes": ["The plasma frequency is 5.34 eV in the ab plane and 4.47 along c, with a root mean square of 5.07. On their own k-mesh, these sums have 0.39 states per eV and atom at the Fermi level.", "The resistivity times λ is 15.2 × 10⁻¹⁶ Ω m² in the ab plane and 16.5 along c, with a harmonic mean of 15.6.", "The remaining notes are on the crystal's structure and ground state.", "The crystal lies 51 meV per atom above another structure of this formula, one from the Materials Project in space group Pnma."]}, "run_times": {"this_property": ["r²SCAN single point with band energies, 3 runs (3 atoms, 810 k-points): from 15 s (bands at 243 k-points) to 25 s (bands at 320 k-points) on 4 vCPUs (Intel Xeon), summing to 62 s.", "BoltzTraP2, band interpolation and Boltzmann transport, 2 runs (3 atoms, 3 bands): 8 s (84 irreducible k-points) and 8 s (243 irreducible k-points) on 4 vCPUs (AMD EPYC).", "Together these used 5.2 vCPU-minutes."]}}